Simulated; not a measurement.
{"formula": "FeAl", "space_group": "P4/mmm", "property": "phonon-limited electrical resistivity", "method": {"name": "An attempt at harmonic phonons and their coupling to each spin's electrons by linear response in PBEsol, without spin–orbit coupling", "program": "dft", "known_error": "It leaves out magnons and disorder of the spins, and in our tests it gave 0.24 to 0.79 times the measured resistivities of seven magnets that are ordered at 300 K, and Fe's current a polarisation of 21%, against 77% measured in a film (arXiv:2412.20531)."}, "notes": ["It's in PBEsol since the DFT code's linear response in r²SCAN doesn't take magnets.", "The remaining notes are on the crystal's structure and ground state.", "A real form can lie above another if it is made at high pressure or temperature. DFT can also misrank two forms, as r²SCAN puts rutile above anatase, and hcp Co above bcc.", "r²SCAN puts the magnetic metals Cr, Fe and Co too low in energy beside many of their compounds, so one that has been made can seem unstable, most of all where that element is among its competing phases.", "r²SCAN can give a metal moments that are too large, or that the real one lacks, and can choose the wrong order."], "caution": "Some of these results are doubtful; see the notes after them.", "structure": {"cell": {"a": 3.052, "c": 2.711}, "sites": [["Fe", "1a", 0, 0, 0], ["Al", "1d", 0.5, 0.5, 0.5]], "relaxed_in": "r²SCAN", "starting_structure": "a measured one from the Crystallography Open Database"}, "values": {"resistivity_300K_microohm_cm": null}, "ground_state": {"method": "r²SCAN", "program": "dft", "energy_above_hull_meV_per_atom": 45, "magnetic_order": "antiferromagnetic"}, "notes_on_the_results": {"notes": ["No value is given. PBEsol loses or turns 59% of its moments, so the response would be of another state than the ground state's. Either state may be the real one.", "In PBEsol it has an imaginary harmonic phonon, of 7.1i meV at q = (0.5, 0, 0.33) in the reciprocal axes of the cell that is given, as folded into the magnetic cell's zone. In this magnetic order the crystal may distort, or be held by its atoms' own motion, or the functional may be wrong. Over the two modes of that frequency, Fe has 58% of the atoms' mean square displacement and Al 42%. That displacement is 58% along c and 42% in the plane of a and b. Of the mean square motion between Fe and its nearest neighbours (Al), 4% is along the bonds and the rest across them. The run stops at the first phonon past about 2.5i meV, so any that it hadn't reached may be more strongly imaginary. There were 3 runs, in which the phonons' mesh, the k-points and the Fermi surface's mesh stood for supercells of the following widths. At 12, 37 and 99 Å, some phonons came out imaginary between the calculated wavevectors. At 15, 30 and 99 Å, the same happened. At 16, 33 and 99 Å, a calculated phonon was imaginary, at 7.1i meV.", "The run wasn't on the structure given, but on the one to which it relaxes again in PBEsol.", "The remaining notes are on the crystal's structure and ground state.", "The crystal's relaxation began in space group Pm-3m with 2 atoms in the primitive cell, and didn't keep that symmetry.", "Another structure of this formula, one built by analogy with a form of FeGa, in space group R-3m, lies 34 meV per atom below the crystal."]}, "run_times": {"this_property": ["PBEsol single point (4 atoms, 180 k-points, spin-polarised): 4 s on 4 vCPUs (Intel Xeon 6975P-C).", "PBEsol relaxation, 2 runs (4 atoms, spin-polarised): 6 s (720 k-points, 7 steps) and 11 s (4,352 k-points, 6 steps) on 16 vCPUs.", "PBEsol DFPT electron–phonon coupling with its ground state and Boltzmann resistivity, stopped early after an imaginary phonon, 3 runs (4 atoms, spin-polarised): from 6.3 min (432 k-points, 54-point q-mesh) to 18 min (864 k-points, 108-point q-mesh) on 60 vCPUs, summing to 38 min.", "Together these used 38 vCPU-hours."]}}